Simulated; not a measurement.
{"formula": "Be2SiO4", "space_group": "R-3", "property": "the elastic constants, and the bulk, shear and Young's moduli", "method": {"name": "small strains, starting from the crystal as relaxed in r²SCAN+D3", "program": "our DFT code", "run_in": "r²SCAN+D3", "as_run": ["Our DFT code strained the relaxed crystal, in r²SCAN+D3."], "in_general": "The cell is strained slightly along each independent direction, its atoms are relaxed, and the elastic constants are read from the stresses, in the ground state's own method and magnetic order. The moduli are Hill's means for a dense polycrystal at 0 K. They say how a perfect crystal gives at first, and nothing of when it yields or breaks. Our DFT code, VASP or ABINIT gives the forces and stresses, and our own scripts fit the constants to them. Outside our DFT code they also relax the atoms, and they correct VASP's stress for its cutoff."}, "notes": ["Our DFT code strained the relaxed crystal, in r²SCAN+D3."], "values": {"bulk_modulus_in_GPa": 194, "shear_modulus_in_GPa": 104, "Young's_modulus_in_GPa": 265}, "structure": {"cell": {"a": 12.43, "c": 8.219}, "sites": [["Be", "18f", 0.0157, 0.21, 0.4156], ["Be", "18f", 0.0176, 0.2118, 0.0844], ["Si", "18f", 0.0161, 0.2116, 0.7499], ["O", "18f", 0.0002, 0.6673, 0.5834], ["O", "18f", 0.0869, 0.2089, 0.5845], ["O", "18f", 0.088, 0.2094, 0.2498], ["O", "18f", 0.088, 0.21, 0.9154]], "relaxed_in": "r²SCAN+D3", "starting_structure": "a measured one from the Crystallography Open Database"}, "notes_on_the_results": {"notes": ["Elastic constants in GPa (atoms relaxed under strains of about 1%, x along a and y in the plane of a and b): C₁₁ = 338, C₁₂ = 144, C₁₃ = 92.9, C₃₃ = 409, C₄₄ = 91.8, C₁₄ = 0.3, C₁₅ = 0.0.", "A polycrystal, by Hill's mean: bulk modulus 194 GPa, shear modulus 104 GPa, Young's modulus 265 GPa, Poisson's ratio 0.27."]}, "run_times": {"this_calculation": ["Our DFT code, r²SCAN+D3 relaxation in a fixed cell for the elastic constants, 5 runs (42 atoms, 4×4×4 k-mesh): from 7 s (2 steps) to 45 s (4 steps) on 16 vCPUs, summing to 2.6 min."]}}